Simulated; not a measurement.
{"formula": "Mn2F7", "space_group": "C2/c", "property": "refractive index and optical absorption", "method": {"name": "r²SCAN+U+rVV10 by independent particles, moved to HSE06's gap, without excitons, local fields, phonons or spin–orbit coupling", "program": "dft", "known_error": "We have no test on magnets, and in our tests on 54 other crystals with direct gaps over 1.2 eV, it missed the refractive index measured below the gap by 3% on average."}, "notes": ["HSE06 can hold up moments and open a false gap in a compound that is really a metal, as many with one d electron or a mixed valence are.", "The onsets share the error of HSE06's gap. In our tests on 44 magnetic insulators of 3d metals, HSE06 missed the measured gap, mostly an edge of absorption, by 0.7 eV on average, and was usually too wide.", "The remaining notes are on the crystal's structure and ground state.", "In our tests on five chlorides and bromides, the gap in r²SCAN with a U was up to 1.5 eV too narrow. We have tested no fluoride, whose gap may be several eV too narrow.", "r²SCAN+U+rVV10 can choose the wrong magnetic order, or give one to a crystal that really has none."], "caution": "Some of these results are doubtful; see the notes after them.", "values": {"refractive_index_at_long_wavelengths": 3.19, "electronic_permittivity": 14.0, "refractive_index_at_589_nm": 1.22, "refractive_index_at_589_nm_by_polarisation": {"at 39° from c": 0.01, "at 40° from a": 1.81, "at 30° from b": 1.83}, "birefringence_at_long_wavelengths": 4.206, "birefringence_at_589_nm": 1.814, "abbe_number": null, "onset_of_direct_absorption_at_1_per_μm_eV": 0.57, "onset_above_band_gap_eV": 0.0, "onset_of_direct_absorption_at_10_per_μm_eV": 0.58, "direct_absorption_at_589_nm_per_μm": null, "efficiency_of_an_ideal_solar_cell_0.5_μm_thick_by_direct_absorption_percent": 14.3}, "structure": {"cell": {"a": 5.066, "b": 9.353, "c": 9.627, "beta": 100.88}, "sites": [["Mn", "8f", 0.2188, 0.0302, 0.4214], ["F", "4e", 0, 0.9671, 0.25], ["F", "8f", 0.0233, 0.4247, 0.4011], ["F", "8f", 0.0836, 0.1195, 0.0221], ["F", "8f", 0.1891, 0.3201, 0.6613]], "relaxed_in": "r²SCAN+U+rVV10 (U = 1.7 eV on Mn)", "starting_structure": "a calculated one from the Materials Project"}, "ground_state": {"method": "r²SCAN+U+rVV10", "program": "dft", "energy_above_hull_meV_per_atom": 75, "magnetic_order": "antiferromagnetic", "kind_of_order_is_decided_in_this_method": false}, "notes_on_the_results": {"notes": ["Every transition is moved up by 0.32 eV, which makes the least direct gap 0.57 eV, as in HSE06. That is also its band gap.", "The transition across r²SCAN+U+rVV10's least direct gap is weak: its Kane energy 2|p|²/m is 0.39 eV, as a mean over polarisations. No transition at that point up to 3.0 eV higher has a mean Kane energy of 1 eV. But absorption is strong just above that gap, so the transition across the least direct gap doesn't describe the edge.", "Some polarisation reaches 1 per μm at 0.57 eV, but from 1.69 to 2.18 eV none does, and only at 2.37 eV do they all. The first polarisation lies at 49° from c and the last at 47° from a, 90° apart. In between, the strongest absorption falls back to 0.00 per μm, at 1.78 eV.", "Up to 8 eV, the mean ε₂, smoothed by 0.1 eV, has 7 peaks, of which the lowest in energy and the most prominent are 35 at 0.6 eV, 3.4 at 5.9 eV, 3.8 at 6.4 eV and 2.6 at 7.8 eV.", "Light of 589 nm lies above the direct gap, so the index there is the real part of a complex one, which we haven't tested and which can change fast with the wavelength. The mean index rises by 0.3181 from 656 to 486 nm, for an Abbe number of 0.7, which doesn't count, since the crystal absorbs at or near those wavelengths.", "The mean indices, the absorption, its onsets and the efficiency are from n and k averaged over the three principal polarisations, whose permittivities are the eigenvalues of the complex tensor. The electronic permittivity is the mean of those eigenvalues in the static limit, and so needn't be the mean index squared. At 589 nm the three polarisations have indices of 0.01, 1.81 and 1.83, and coefficients 4πk/λ of 20, 0.13 and 0.15 per μm. The onsets that are given for single polarisations are for linear ones, which needn't be these. Where the polarisations differ much, a real film or powder can be far from their mean, depending on its grains' size and orientation. For the first polarisation, ε₁ is negative, and a flat face would reflect 97% of the light, so the coefficient says how fast light dies away inside the crystal, and not how much of a beam is absorbed. No mean absorption is given at that wavelength, since at least one polarisation both absorbs and has a negative ε₁, with a reflectance of over 90%, so its coefficient is no fair measure of its absorption. Strong transitions at lower photon energies push at least one polarisation's ε₁ near or below zero there. Local fields and those transitions' lifetimes would move and weaken that resonance, so the values at this wavelength are only rough.", "Sunlight (AM1.5G) offers 63.6 mA/cm² above the band gap of 0.57 eV, of which a film 500 nm thick on a mirror, with no reflection at its front, absorbs 51.4. With only the radiative loss of a perfect absorber with that gap, a film's efficiency would be 14.3%. That is as uncertain as the absorption near the edge.", "At photon energies where a polarisation has a negative ε₁ and an ε₂ under 0.05, it reflects light and hardly absorbs it, so its k counts as zero in the absorption, the onsets and the efficiency. That holds for a uniform film, and for these smeared lines, which have no far tails. Lines with tails could absorb much of that light, and so could a film of very fine grains, unless all three ε₁ are negative. Counting that k would raise the efficiency from 14.3 to 17.7%.", "The shift exceeds the gap that it corrects, so the strength of the absorption near the edge is uncertain. Where that absorption is strong, the index is uncertain too, even at long wavelengths. In a magnet one shift for all transitions is crude, and those within an ion's own shell, which colour many such crystals, are missing. Local fields would lower the index and the absorption most for light polarised perpendicular to its layers. In our tests on four layered semiconductors, that index less the one within the layers was 0.2 to 0.6 too high, so a large birefringence may be half the real one, and a small one many times too small or of the wrong sign.", "The remaining notes are on the crystal's structure and ground state.", "Another structure of this formula, one from the Materials Project in space group P2_1, lies 50 meV per atom below the crystal.", "The magnetic order is undecided, since the lowest states are too close to rank with confidence.", "The gap depends on the order: in r²SCAN+U+rVV10 and on the same k-points, another state, with a net moment of 7.0 μB per formula unit, has a gap that is 0.06 eV narrower."]}, "run_times": {"this_property": ["HSE06 single point with band energies, 3 runs (36 atoms, 16 k-points, spin-polarised): from 74 s (bands at 4 k-points) to 1.7 min (bands at 7 k-points) on 16 vCPUs (AMD EPYC), summing to 4.2 min.", "PBEsol+U single point, 2 runs (36 atoms, 6 k-points, spin-polarised): 11 to 13 s each on 4 vCPUs (AMD EPYC).", "PBEsol+U search for the lowest filling of the orbitals (36 atoms, 6 k-points, spin-polarised, light settings): 1.7 min on 4 vCPUs (AMD EPYC).", "r²SCAN+U+rVV10 single point with independent-particle optics (36 atoms, 96 k-points, 298 bands, k·p interpolation between the k-points, spin-polarised): 2.2 min on 16 vCPUs (AMD EPYC).", "r²SCAN+U+rVV10 single point with independent-particle optics (36 atoms, 96 k-points, 1 k-point for the optics, 81 empty bands, spin-polarised): 2.8 min on 16 vCPUs (AMD EPYC).", "Together these used 2.6 vCPU-hours."]}}